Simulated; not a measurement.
{"formula": "Rb2Mg2InBr7", "space_group": "I4/mmm", "property": "Bader charges", "method": {"name": "r²SCAN+rVV10, with Bader's analysis of the density", "program": "our DFT code", "known_error": "In our tests on over 100 crystals, our DFT code's and VASP's mean charges of an element differed by 0.01 e in the median, and by about 0.3 e at most, in perchlorates, where our DFT code's match a calculation with all the electrons."}, "notes": ["A Bader charge is not an oxidation state: in a salt it's usually smaller, and in an alloy it also counts how the atoms share the space.", "Our own script averages the atoms' charges, and gives any maximum of the density on a bond between two like atoms of a non-metal or metalloid to those atoms.", "The remaining notes are on the crystal's structure and ground state.", "The gap of a halide in r²SCAN+rVV10 is typically 25 to 35% too narrow, by our tests."], "structure": {"cell": {"a": 5.259, "c": 27.213}, "sites": [["Rb", "4e", 0, 0, 0.1806], ["Mg", "4e", 0, 0, 0.4012], ["In", "2a", 0, 0, 0], ["Br", "2b", 0, 0, 0.5], ["Br", "4e", 0, 0, 0.305], ["Br", "8g", 0, 0.5, 0.0935]], "relaxed_in": "r²SCAN+rVV10", "starting_structure": "a calculated one from the Alexandria database"}, "values": {"mean_charges_e": {"Rb": 0.86, "Mg": 1.72, "In": 0.8, "Br": -0.85}, "mean_basin_volumes_Å3": {"Rb": 29.2, "Mg": 5.8, "In": 31.7, "Br": 38.3}}, "ground_state": {"method": "r²SCAN+rVV10", "program": "our DFT code", "energy_above_hull_meV_per_atom": 39, "magnetic_order": "none"}, "run_times": {"this_property": ["Our DFT code, r²SCAN+rVV10 single point with Bader charges (12 atoms, 100 k-points): 24 s on 4 vCPUs (Intel Xeon)."]}}